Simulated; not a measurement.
{"material": "amorphous SiO₂/largely crystalline HfO₂ with an oxide layer of 75% Al and 25% Po", "family": "dipole layers between amorphous silica and largely crystalline hafnia", "design": {"dopant": "Po", "codopant": "Al", "share": 75}, "added_cations_1e14_per_cm2": {"Al": 5.44, "Po": 1.81}, "method": "Learned potentials made this structure. NEP89 quenched the two films, and PET-MAD relaxed them, and then, with every mass set to 25 u, melted the middle of the stack at 5000 K, held it at 3200 K for 4.5 ps, cooled it to 1400 K in 9 ps and then to 100 K, and relaxed it. r²SCAN at 500 eV (PAW, Γ point, dipole correction) then relaxed it for up to 12 steps, towards 0.12 eV/Å. Atoms tagged 0 stayed where the potentials put them, and those tagged 2 moved as one body. The undoped stacks' and crystalline oxides' values were calculated beforehand in the DFT code, with the same PAW files. A threshold shift is the vacuum step of a blank, which is the same stack with a layer of HfO₂, less this stack's.", "check_against_measurements": "This method missed its check: for six elements, differences between mean shifts were 0.32 V off, where 0.25 was allowed and predicting no change gives 0.44. That supports a large change's direction, and not its size. The other quantities are unchecked. Measured with Al alone, in other stacks: +40 mV for each 10¹⁴/cm² (Suarez-Segovia et al., IEEE Electron Device Letters), and +0.12 V for 0.56 nm of its oxide (Zheng et al., IEEE Transactions on Electron Devices, 2022). No measured shift was compared for Po.", "limits": "There is no silicon channel, gate metal or fixed charge, and the layer was put at the interface by hand. The potentials have no explicit long-range electrostatics. PET-MAD's energies favour large dipoles more than r²SCAN's do, so it probably exaggerates differences between layers. The slab's free faces can set its gap. The melt's height is fixed by an assumed volume for each oxide, which the added thickness mostly repeats.", "note": "This is one small glass. Its step scatters from glass to glass by 0.6 to 1.2 V, depending on the layer, so only the mean of many is a prediction. A state's shares are as the DFT code divides it among the atoms, and another division would give other shares.", "zero_of_the_shifts": "The blank only adds HfO₂ to HfO₂, which should shift nothing, yet its vacuum step lies 0.26 ± 0.05 V from that of the stack with no layer, for an unknown cause. So the zero of these shifts is unsure by about that much, and those from the blank were mostly more negative than the measured ones.", "threshold_shift_of_all_cells_V": {"mean": -0.368, "standard_error": 0.079, "cells": 126, "mean_from_the_stack_with_no_layer": -0.106}, "r2SCAN": {"vacuum_step_hafnia_less_silica_eV": -0.928, "slab_gap_eV": 3.21, "highest_filled_state_shares": {"O": 0.95, "Si": 0.0, "Hf": 0.05, "Al": 0.0, "Po": 0.0}, "lowest_empty_state_shares": {"O": 0.48, "Si": 0.0, "Hf": 0.06, "Al": 0.01, "Po": 0.45}, "threshold_shift_V": -0.038, "largest_force_left_eV_per_angstrom": 0.651, "dopants": {"Al": {"effective_coordination_number": 4.37, "oxygen_bond_angstrom": 1.803, "share_of_its_oxygens_on_Si": 0.25, "share_of_its_oxygens_on_Hf": 0.71}, "Po": {"effective_coordination_number": 4.12, "oxygen_bond_angstrom": 2.151, "share_of_its_oxygens_on_Si": 0.17, "share_of_its_oxygens_on_Hf": 0.67}}, "Si_O_Si_bridges": 42, "oxygens_on_one_Si": 12, "O_O_bonds": 0}, "HSE06_on_that_structure": {"vacuum_step_hafnia_less_silica_eV": -1.009, "slab_gap_eV": 4.188}, "structure_from_the_learned_potentials": {"cell_angstrom": [10.5, 10.5, 29.0], "elements": "O Si Si Si O O O Si O O O O O O O Si O O Si Si O O Si O O Si O O Si O Si O Si O Si O O O Si O O O O O Si Si O O O Si O O O O Si O O Si O O O O O Si O Si O Si Si Si O O O O Hf O O O Hf Hf O Hf O Hf Hf O O Hf O O O O Hf O O O O Hf Hf O O O Hf O O Hf O O O O Hf O Hf Hf O O Hf Hf Hf O O O O O O O O O Hf O O Hf Hf Hf Hf O O O O Hf O O O O O O O O O Al Al O O O O O Po O Al O Al Al O Po Al", "tags": "000101011001010100111011011100010111100000010000100101010111101011000101121212111112222212121112122222221121222112121211212212111121221211222111111111111111111111111", "positions_angstrom": [[7.743, 0.365, 5.76], [9.655, 6.299, 8.379], [7.18, 1.645, 6.635], [8.605, 7.136, 11.154], [1.966, 5.513, 5.962], [2.687, 3.898, 9.939], [10.245, 7.582, 7.594], [2.076, 9.286, 10.551], [1.438, 0.194, 11.029], [6.762, 8.245, 5.565], [7.498, 1.3, 8.213], [9.449, 0.666, 10.454], [8.402, 5.485, 7.728], [5.175, 0.214, 12.605], [0.429, 5.288, 8.3], [8.297, 10.343, 11.246], [3.124, 0.401, 6.986], [3.268, 7.054, 7.724], [0.359, 7.826, 12.567], [1.884, 3.582, 11.319], [7.218, 6.369, 11.02], [9.973, 4.476, 6.008], [5.645, 6.149, 11.393], [1.414, 4.823, 12.251], [5.882, 6.712, 7.553], [1.27, 5.426, 13.773], [5.483, 7.25, 12.641], [6.98, 10.364, 10.336], [1.796, 0.036, 7.856], [5.55, 1.588, 6.436], [4.544, 6.226, 8.311], [1.066, 8.14, 11.121], [3.195, 3.532, 8.403], [9.387, 6.745, 9.839], [2.793, 1.881, 13.716], [1.454, 2.005, 14.709], [1.394, 5.98, 18.066], [1.057, 1.199, 8.751], [6.973, 10.341, 8.762], [4.412, 6.795, 5.426], [4.245, 4.676, 7.928], [9.366, 8.758, 5.574], [4.045, 2.17, 8.511], [5.435, 4.718, 12.12], [7.913, 9.271, 6.154], [8.308, 4.665, 6.331], [7.144, 5.593, 5.527], [2.264, 9.379, 8.902], [2.609, 0.298, 13.326], [2.872, 6.86, 6.146], [5.365, 10.351, 8.404], [4.806, 6.354, 9.966], [7.734, 9.245, 7.803], [3.447, 9.113, 11.416], [6.051, 6.814, 5.941], [0.576, 2.696, 10.9], [7.751, 3.126, 6.305], [6.455, 7.197, 14.006], [8.573, 8.748, 11.276], [5.492, 7.342, 15.365], [10.43, 4.946, 14.549], [1.903, 3.441, 7.391], [9.613, 6.778, 12.366], [0.908, 4.65, 6.868], [1.359, 7.05, 13.568], [3.864, 9.825, 12.816], [0.64, 10.018, 6.885], [0.274, 8.526, 6.394], [4.538, 0.976, 7.554], [0.464, 1.218, 10.267], [1.712, 7.989, 5.756], [8.006, 0.318, 12.753], [7.494, 8.399, 14.142], [2.263, 5.757, 21.753], [10.377, 2.367, 19.318], [10.236, 2.262, 21.546], [8.747, 9.123, 17.786], [2.264, 9.258, 21.756], [4.841, 2.202, 19.382], [4.862, 5.712, 19.436], [2.823, 0.078, 16.573], [10.199, 5.761, 19.303], [9.079, 6.204, 17.449], [3.729, 9.256, 23.153], [6.394, 0.513, 22.051], [7.509, 2.264, 21.754], [4.981, 5.762, 21.569], [6.394, 7.511, 22.052], [1.294, 9.16, 18.139], [5.024, 0.51, 23.526], [3.632, 4.017, 19.724], [7.84, 4.013, 23.57], [10.181, 9.209, 19.439], [6.367, 2.355, 18.034], [0.871, 0.402, 19.918], [7.506, 9.263, 21.756], [0.892, 7.528, 19.914], [3.729, 2.256, 23.153], [8.986, 2.261, 23.134], [10.278, 7.512, 23.501], [7.838, 0.514, 23.569], [10.235, 5.761, 21.546], [3.728, 5.756, 23.151], [4.981, 9.262, 21.57], [6.209, 7.529, 19.905], [4.475, 9.32, 16.059], [2.581, 7.506, 23.569], [8.899, 7.449, 19.65], [2.581, 4.006, 23.569], [5.025, 7.508, 23.526], [1.15, 0.507, 22.034], [4.199, 2.056, 14.477], [3.936, 6.069, 15.793], [1.149, 4.006, 22.031], [3.673, 0.294, 19.092], [2.581, 0.506, 23.574], [5.52, 2.695, 16.135], [8.986, 5.76, 23.134], [2.322, 4.026, 18.172], [0.936, 4.124, 19.914], [10.28, 4.008, 23.502], [6.024, 0.49, 19.962], [10.277, 0.511, 23.502], [5.025, 4.01, 23.527], [6.137, 3.951, 19.922], [4.982, 2.263, 21.57], [8.983, 0.857, 19.136], [8.883, 3.984, 19.279], [4.956, 9.281, 19.502], [0.2, 3.759, 17.436], [2.264, 2.255, 21.755], [9.452, 4.659, 16.241], [1.149, 7.508, 22.031], [8.985, 9.261, 23.134], [7.483, 7.45, 18.246], [7.508, 5.762, 21.754], [1.768, 2.12, 18.511], [0.036, 0.861, 17.112], [7.839, 7.511, 23.568], [6.394, 4.012, 22.052], [10.234, 9.261, 21.546], [5.859, 8.899, 17.682], [6.527, 5.64, 18.158], [6.626, 2.713, 14.104], [3.874, 5.38, 17.618], [9.187, 10.493, 15.217], [3.977, 2.767, 17.423], [7.774, 3.665, 16.61], [2.799, 2.72, 12.352], [2.056, 0.354, 18.338], [8.68, 9.578, 13.814], [3.68, 7.552, 19.368], [2.526, 5.154, 14.771], [5.853, 0.543, 15.586], [3.991, 8.979, 14.189], [3.212, 7.818, 16.726], [0.976, 0.084, 15.36], [5.17, 4.51, 15.269], [5.848, 1.173, 13.849], [10.326, 9.15, 13.337], [6.139, 4.362, 13.706], [2.196, 7.579, 18.339], [7.175, 5.748, 14.045], [8.39, 0.541, 17.13], [7.291, 3.935, 18.451]]}, "structure_after_r2SCAN": {"cell_angstrom": [10.5, 10.5, 29.0], "elements": "O Si Si Si O O O Si O O O O O O O Si O O Si Si O O Si O O Si O O Si O Si O Si O Si O O O Si O O O O O Si Si O O O Si O O O O Si O O Si O O O O O Si O Si O Si Si Si O O O O Hf O O O Hf Hf O Hf O Hf Hf O O Hf O O O O Hf O O O O Hf Hf O O O Hf O O Hf O O O O Hf O Hf Hf O O Hf Hf Hf O O O O O O O O O Hf O O Hf Hf Hf Hf O O O O Hf O O O O O O O O O Al Al O O O O O Po O Al O Al Al O Po Al", "tags": "000101011001010100111011011100010111100000010000100101010111101011000101121212111112222212121112122222221121222112121211212212111121221211222111111111111111111111111", "positions_angstrom": [[7.743, 0.365, 5.76], [9.655, 6.299, 8.379], [7.18, 1.645, 6.635], [8.714, 7.183, 11.142], [1.966, 5.513, 5.962], [2.74, 3.896, 9.924], [10.245, 7.582, 7.594], [2.14, 9.3, 10.545], [1.406, 0.162, 11.039], [6.762, 8.245, 5.565], [7.498, 1.3, 8.213], [9.45, 0.802, 10.474], [8.402, 5.485, 7.728], [5.311, 0.295, 12.495], [0.429, 5.288, 8.3], [8.382, 10.346, 11.184], [3.124, 0.401, 6.986], [3.268, 7.054, 7.724], [0.508, 7.799, 12.547], [1.967, 3.581, 11.3], [7.273, 6.555, 10.932], [9.973, 4.476, 6.008], [5.736, 6.099, 11.285], [1.585, 4.914, 12.118], [5.882, 6.712, 7.553], [1.481, 5.406, 13.67], [5.481, 7.081, 12.59], [7.032, 10.319, 10.338], [1.796, 0.036, 7.856], [5.55, 1.588, 6.436], [4.544, 6.226, 8.311], [1.223, 8.089, 11.115], [3.195, 3.532, 8.403], [9.501, 6.702, 9.864], [2.86, 1.873, 13.723], [1.44, 1.92, 14.632], [1.818, 5.674, 17.84], [1.057, 1.199, 8.751], [6.973, 10.341, 8.762], [4.412, 6.795, 5.426], [4.245, 4.676, 7.928], [9.366, 8.758, 5.574], [4.045, 2.17, 8.511], [5.674, 4.599, 11.872], [7.913, 9.271, 6.154], [8.308, 4.665, 6.331], [7.144, 5.593, 5.527], [2.264, 9.379, 8.902], [2.758, 0.279, 13.316], [2.872, 6.86, 6.146], [5.365, 10.351, 8.404], [4.829, 6.364, 9.934], [7.734, 9.245, 7.803], [3.55, 9.212, 11.337], [6.051, 6.814, 5.941], [0.64, 2.714, 10.91], [7.751, 3.126, 6.305], [6.61, 7.059, 13.816], [8.818, 8.808, 11.19], [5.738, 7.215, 15.21], [10.644, 4.832, 14.352], [1.903, 3.441, 7.391], [9.706, 6.819, 12.367], [0.908, 4.65, 6.868], [1.488, 7.038, 13.573], [4.03, 9.889, 12.736], [0.64, 10.018, 6.885], [0.274, 8.526, 6.394], [4.538, 0.976, 7.554], [0.503, 1.246, 10.274], [1.712, 7.989, 5.756], [8.057, 0.238, 12.743], [7.611, 8.304, 13.839], [2.68, 5.404, 21.494], [10.739, 1.972, 19.01], [10.653, 1.908, 21.288], [9.146, 8.737, 17.515], [2.681, 8.904, 21.497], [5.268, 1.892, 19.139], [5.244, 5.38, 19.192], [3.014, -0.117, 16.329], [10.644, 5.413, 19.046], [9.475, 5.844, 17.237], [4.146, 8.903, 22.895], [6.811, 0.16, 21.793], [7.926, 1.911, 21.495], [5.398, 5.409, 21.31], [6.811, 7.158, 21.793], [1.604, 8.873, 17.877], [5.441, 0.157, 23.267], [4.019, 3.706, 19.532], [8.257, 3.66, 23.311], [10.52, 8.897, 19.208], [6.766, 2.015, 17.737], [1.32, 0.052, 19.671], [7.923, 8.909, 21.498], [1.319, 7.194, 19.657], [4.146, 1.902, 22.895], [9.403, 1.908, 22.875], [10.695, 7.158, 23.242], [8.255, 0.161, 23.31], [10.652, 5.407, 21.288], [4.145, 5.403, 22.892], [5.398, 8.908, 21.312], [6.626, 7.198, 19.636], [4.752, 9.154, 15.872], [2.998, 7.152, 23.311], [9.313, 7.084, 19.429], [2.998, 3.653, 23.31], [5.442, 7.154, 23.268], [1.566, 0.153, 21.776], [4.148, 2.152, 14.583], [4.232, 5.87, 15.623], [1.566, 3.653, 21.773], [4.121, -0.093, 18.748], [2.998, 0.153, 23.316], [5.781, 2.476, 15.824], [9.403, 5.407, 22.875], [2.72, 3.685, 17.963], [1.311, 3.74, 19.658], [10.697, 3.655, 23.244], [6.448, 0.156, 19.69], [10.694, 0.158, 23.243], [5.442, 3.657, 23.269], [6.541, 3.6, 19.647], [5.399, 1.91, 21.312], [9.333, 0.322, 19.115], [9.259, 3.539, 18.933], [5.393, 8.93, 19.253], [0.651, 3.497, 17.21], [2.681, 1.902, 21.497], [9.83, 4.294, 16.054], [1.566, 7.154, 21.773], [9.402, 8.907, 22.875], [7.922, 7.087, 18.015], [7.925, 5.408, 21.496], [2.142, 1.758, 18.212], [0.056, 0.814, 17.046], [8.256, 7.158, 23.31], [6.811, 3.659, 21.794], [10.651, 8.908, 21.288], [6.33, 8.708, 17.419], [6.904, 5.306, 17.903], [6.802, 2.558, 13.792], [4.25, 5.084, 17.394], [9.23, 10.378, 15.185], [4.393, 2.488, 17.301], [8.096, 3.4, 16.306], [2.837, 2.708, 12.348], [2.47, 0.01, 18.161], [8.853, 9.461, 13.781], [4.086, 7.24, 19.131], [2.758, 5.061, 14.598], [6.129, 0.407, 15.251], [4.242, 8.938, 14.023], [3.568, 7.627, 16.573], [1.096, 0.042, 15.338], [5.487, 4.382, 15.034], [6.51, 0.884, 13.52], [10.506, 9.151, 13.3], [6.375, 4.23, 13.452], [2.551, 7.3, 18.162], [7.381, 5.649, 13.759], [8.468, 0.15, 17.177], [7.657, 3.603, 18.147]]}, "run_times": ["melt and quench of 2 cells with the learned potential PET-MAD, 64 runs (165 atoms): 3,810 to 7,407 s each on 4 vCPUs (AMD EPYC).", "r²SCAN relaxation, 127 runs (165 atoms): 298 to 1,766 s each on 16 vCPUs (AMD EPYC, Intel Xeon).", "HSE06 single point, 4 runs (165 atoms): 636 to 881 s each on 16 vCPUs (AMD EPYC, Intel Xeon)."]}